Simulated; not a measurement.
{"formula": "MnSc7Br12", "space_group": "R-3", "property": "relaxed structure and formation energy", "method": {"name": "r²SCAN+rVV10", "program": "dft"}, "notes": ["A learned potential took the relaxation's first steps, and DFT finished it. No distortion of lower symmetry was looked for, except any that an order of spins or orbitals brings, so the crystal may be unstable against one.", "The hull is built from a list of measured and predicted phases of these elements, in the same method. Most of those were relaxed by a learned potential and then loosely by DFT, which in a few left the potential's cell as it was.", "In our tests the cohesive energies of 22 transition metals missed by 0.4 eV per atom on average, and a compound carries its elements' errors in proportion.", "A label such as Sc1 counts that element's sites, in the structure's order.", "Our list of phases has no other structure of this formula, so none was compared.", "Without a U, r²SCAN+rVV10 can turn an insulating oxide or halide with moments into a metal.", "r²SCAN+rVV10 can give a metal moments that are too large, or that the real one lacks, and can choose the wrong order."], "caution": "Some of these results are doubtful; see the notes after them.", "structure": {"cell": {"a": 13.815, "c": 9.51}, "sites": [["Mn", "3a", 0, 0, 0], ["Sc", "3b", 0, 0, 0.5], ["Sc", "18f", 0.0451, 0.1617, 0.858], ["Br", "18f", 0.0214, 0.5871, 0.6614], ["Br", "18f", 0.0506, 0.1773, 0.3364]], "relaxed_in": "r²SCAN+rVV10", "before_relaxation": {"source": "a guess, made by putting other elements into another crystal's structure, and relaxing or resizing it with learned potentials", "space_group": "R-3", "cell": {"a": 14.134, "c": 9.734}, "sites": [["Mn", "3a", 0, 0, 0], ["Sc", "3b", 0, 0, 0.5], ["Sc", "18f", 0.0443, 0.1608, 0.8601], ["Br", "18f", 0.0241, 0.5867, 0.6593], ["Br", "18f", 0.049, 0.1703, 0.3384]]}}, "values": {"formation_energy_eV_per_atom": -1.603, "energy_above_hull_meV_per_atom": 16, "cohesive_energy_eV_per_atom": 4.14, "band_gap_eV": 0.0, "states_at_fermi_level_per_eV_per_atom": 0.31, "unenhanced_sommerfeld_coefficient_mJ_per_K2_per_mol_of_atoms": 0.72, "density_g_per_cm3": 4.21, "volume_Å3_per_atom": 26.2, "magnetic_order": "antiferromagnetic", "kind_of_order_is_decided_in_this_method": true, "net_moment_μB_per_formula_unit": 0.0, "dimensions_of_bonding": 3, "is_polar": false, "nearest_neighbours_Å": {"Mn–Sc": 2.41, "Sc–Br": 2.68}, "neighbours": {"Mn": "6 Sc at 2.41 Å [octahedron]", "Sc1": "6 Br at 2.68 Å [ScBr₆ octahedron]", "Sc2": "1 Mn at 2.41 Å, 5 Br at 2.71 to 2.96 Å and 4 Sc (2 at 3.36 and 2 at 3.46 Å)", "Br1": "3 Sc (1 at 2.71, 1 at 2.75 and 1 at 2.96 Å)", "Br2": "3 Sc (1 at 2.68, 1 at 2.79 and 1 at 2.80 Å)"}, "lowest_mixture_of_other_formulas": [{"formula": "ScBr2", "space_group": "R3m", "share_of_atoms": 0.675, "formation_energy_eV_per_atom": -1.782, "structure_is_from": "Alexandria"}, {"formula": "Sc2Br3", "space_group": "C2/m", "share_of_atoms": 0.25, "formation_energy_eV_per_atom": -1.622, "structure_is_from": "Alexandria"}, {"formula": "ScMn2", "space_group": "Fd-3m", "share_of_atoms": 0.075, "formation_energy_eV_per_atom": -0.138, "structure_is_by_analogy": true}], "energy_above_that_mixture_meV_per_atom": 16}, "notes_on_the_results": {"notes": ["The states at the Fermi level are averaged over about 0.1 eV. Its bands overlap so little that this average may be what gives it most of them, so they and the Sommerfeld coefficient are only rough.", "Through its 6 Br, Sc1 shares edges with 6 Sc. Through its 5 Br, Sc2 shares edges with 2 Sc, and corners with 6 Sc (Sc–Br–Sc 76 to 173°). That count leaves out Mn.", "The formation energy is relative to antiferromagnetic δ-Mn (lower in r²SCAN+rVV10 than its usual form), hcp Sc (ferromagnetic in r²SCAN+rVV10, unlike the real metal; the moments lower that metal by about 40 meV per Sc atom) and solid Br₂.", "The relaxed crystal is itself among the listed phases, one built by analogy with a form of CoSc₇Br₁₂.", "In its magnetic order, a distortion strains the crystal by up to 0.2% and shifts atoms by up to 0.03 Å, which is averaged out in the structure that is given.", "Any gap is under 0.05 eV, as the valence and conduction bands touch or nearly do. They are at most 0.01 eV apart."], "on_the_method": {"known_error": "On compounds with a large volume per atom in our tests, it missed measured formation enthalpies by 0.06 eV per atom and volumes by 1.7% on average. Its competing phases and elements may have used any of our builds. Put on one zero, their energies agreed within 0.13 meV per atom in nine of ten, but about one magnetic run in fifty ended in another state."}}, "run_times": {"relaxation_and_ground_state": ["The learned potential PET-OMat, first guess at the structure, which DFT may not use (20 atoms): 7 s on 4 vCPUs (Intel Xeon).", "r²SCAN+rVV10 single point, 41 runs: from 5 s (20 atoms, 54 k-points, light settings) to 2.3 min (40 atoms, 90 k-points, spin-polarised) on 16 vCPUs (Intel Xeon), summing to 22 min.", "r²SCAN+rVV10 relaxation, 9 runs: from 18 s (20 atoms, 28 k-points, spin-polarised, 7 steps) to 2.5 min (40 atoms, 18 k-points, spin-polarised, 13 steps) on 16 vCPUs (Intel Xeon), summing to 11 min.", "r²SCAN+rVV10 single point with band energies (40 atoms, 90 k-points, bands at 156 k-points, spin-polarised): 9.7 min on 16 vCPUs (Intel Xeon).", "Together these used 11 vCPU-hours."]}}